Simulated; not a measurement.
{"formula": "Na2VBr4", "space_group": "Cmmm", "property": "magnetic ground state among collinear orders", "method": {"name": "r²SCAN+U+rVV10 (U = 1 eV on V)", "program": "dft", "known_error": "On oxides and halides with a U in our tests, it told rightly whether a magnet has a net moment or is an antiferromagnet in 158 of 184, missed measured ordered moments by 0.3 μB on average, and gave an order to 10 of 11 that really have none. Its competing phases and elements may have used any of our builds. Put on one zero, their energies agreed within 0.13 meV per atom in nine of ten, but about one magnetic run in fifty ended in another state."}, "notes": ["The moments are spins alone, and a site's is that within a sphere whose radius is about 0.4 of its atom's shortest bond.", "In our tests on five chlorides and bromides, the gap in r²SCAN with a U was up to 1.5 eV too narrow."], "caution": "Some of these results are doubtful; see the notes after them.", "structure": {"cell": {"a": 8.36, "b": 11.569, "c": 3.963}, "sites": [["Na", "4e", 0.25, 0.25, 0], ["V", "2c", 0.5, 0, 0.5], ["Br", "4g", 0.2819, 0, 0], ["Br", "4j", 0, 0.2688, 0.5]], "relaxed_in": "r²SCAN+U+rVV10 (U = 1 eV on V)", "starting_structure": "a calculated one, made by putting other elements into a structure from the Materials Project or the Crystallography Open Database and relaxing it with the learned potential PET-OMat"}, "values": {"magnetic_order": "ferromagnetic", "kind_of_order_is_decided_in_this_method": false, "net_moment_μB_per_formula_unit": 3.0, "magnetisation_T": 0.18, "site_moments_μB": {"V": 2.62}, "list_of_orders": [{"order": "spins opposed in none of the V–V pairs at 3.96 Å and all at 7.14 Å", "energy_meV_per_magnetic_atom": -0.3}, {"order": "spins opposed in none of the V–V pairs at 3.96 Å and 3/4 at 7.14 Å", "energy_meV_per_magnetic_atom": -0.2}, {"order": "spins opposed in none of the V–V pairs at 3.96 Å and half at 7.14 Å", "energy_meV_per_magnetic_atom": -0.2}, {"order": "spins opposed in none of the V–V pairs at 3.96 Å and 1/4 at 7.14 Å", "energy_meV_per_magnetic_atom": -0.1}, {"order": "parallel spins", "energy_meV_per_magnetic_atom": 0}, {"order": "spins opposed in all of the V–V pairs at 3.96 Å and none at 7.14 Å", "energy_meV_per_magnetic_atom": 3.2}]}, "ground_state": {"method": "r²SCAN+U+rVV10", "program": "dft", "energy_above_hull_meV_per_atom": 18}, "notes_on_the_results": {"notes": ["By their coarse meshes of k-points, the list's energies can be several meV off.", "The magnetic order is undecided, since the lowest states are too close to rank with confidence. One of them has opposed spins and no net moment, and the values are for another.", "No state is clearly lower than this one, of those found from ten collinear starts. The list's distances and energies, per V, are from rougher runs with fewer k-points, on the structure relaxed from parallel spins. With the full k-points, and relaxed only where that promised a gain, the best other state lies 0.3 meV per V lower. That is so slight that parallel spins are shown by convention. The gap depends on the order: in r²SCAN+U+rVV10 and on the same k-points, another state, with opposed spins and no net moment, has a gap that is 0.20 eV wider. In the rougher runs, an opposed order at +1.3 meV per V has a gap in r²SCAN+U+rVV10 that is 0.29 eV wider than parallel spins'. The list leaves out further states, from +1.3 up."]}}